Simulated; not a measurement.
{"formula": "C9H10HoN3O9", "space_group": "P-1", "property": "orbital make-up of the electronic states", "method": {"name": "r²SCAN+rVV10, with Löwdin's projections of the states", "program": "our DFT code", "known_error": "In our tests on 61 crystals, our DFT code and VASP agreed within 0.05 eV on a centre and 1 point on a share nine times in ten, but another choice of orbitals often changes a share by 10 to 60% of itself, and typically moves a centre by 0.1 eV, or by 0.3 for an early metal's d and 0.7 for a metal's p."}, "notes": ["Our DFT code projects the states on free atoms' orbitals, made orthogonal by Löwdin's method, and our own script averages over energy, so counts and shares are approximate.", "A shell's centre is the mean energy of the middle 80% of its filled states, over all its element's atoms, and its marks are the means around their 10% and 90% points. Its count includes its share of the bonds, so a formally empty shell has one too.", "Energies are from the valence-band top, and states are counted down to −12 eV. A shell may have gaps between its marks, so its centre is a mean and needn't be a level. Weight in a distant band can pull a mark far out, and the centre too.", "The shares of the highest filled and the lowest empty state are means over any states that are degenerate with them. Those within 0.3 eV can differ, since a flatter band nearby can outweigh that state.", "The rest of the states lies in shells that aren't named, such as most elements' outer s, or in no orbital, as between the atoms. Most metals' empty p shells aren't projected on, so their neighbours' counts and shares take in part of that weight.", "The d shell of Ho is wide enough to take in part of the neighbours' states, so its weight in the filled states can be too high.", "The remaining notes are on the crystal's structure and ground state.", "Ho is calculated as trivalent, with its 4f electrons held in the core, so their moment and levels are left out. Its PAW file is pslibrary's, regenerated with an added f projector that was set by agreement with VASP.", "The gap in r²SCAN+rVV10 is usually too narrow, but the 4f levels that are left out, above all Pr's and Tb's, can really lie inside a wide gap, and make the real one narrower still."], "caution": "Some of these results are doubtful; see the notes after them.", "values": {"filled_shells": {"Ho 5d": {"electrons_per_atom": 1.2, "centre_eV": -4.33, "lower_mark_eV": -7.8, "upper_mark_eV": -1.4}, "C 2p": {"electrons_per_atom": 2.5, "centre_eV": -5.04, "lower_mark_eV": -10.1, "upper_mark_eV": -0.7}, "O 2p": {"electrons_per_atom": 4.8, "centre_eV": -3.55, "lower_mark_eV": -7.5, "upper_mark_eV": -1.0}, "N 2p": {"electrons_per_atom": 3.3, "centre_eV": -4.77, "lower_mark_eV": -10.3, "upper_mark_eV": -0.9}, "H 1s": {"electrons_per_atom": 0.5, "centre_eV": -6.38, "lower_mark_eV": -9.5, "upper_mark_eV": -3.2}}, "shares_within_0.3_eV_of_the_valence_band_top_percent": {"C 2p": 68, "N 2p": 25, "O 2p": 6, "the rest": 1}, "shares_within_0.3_eV_of_the_conduction_band_bottom_percent": {"C 2p": 50, "O 2p": 23, "N 2p": 22, "Ho 5d": 1, "the rest": 3}, "shares_of_the_highest_filled_state_percent": {"C 2p": 69, "N 2p": 24, "O 2p": 7, "the rest": 1}, "shares_of_the_lowest_empty_state_percent": {"C 2p": 49, "N 2p": 43, "O 2p": 5, "the rest": 3}}, "structure": {"cell": {"a": 7.858, "b": 9.074, "c": 9.968, "alpha": 66.16, "beta": 72.96, "gamma": 81.34}, "sites": [["Ho", "2i", 0.1215, 0.4465, 0.2054], ["C", "2i", 0.024, 0.5896, 0.4561], ["C", "2i", 0.0718, 0.7734, 0.8876], ["C", "2i", 0.1847, 0.9113, 0.8435], ["C", "2i", 0.2226, 0.9465, 0.958], ["C", "2i", 0.2545, 0.9994, 0.6906], ["C", "2i", 0.33, 0.0705, 0.9233], ["C", "2i", 0.369, 0.1209, 0.6548], ["C", "2i", 0.4064, 0.1547, 0.7688], ["C", "2i", 0.4774, 0.4625, 0.9506], ["O", "2i", -0.0028, 0.7713, 0.7915], ["O", "2i", 0.0151, 0.3226, 0.4677], ["O", "2i", 0.0555, 0.6627, 0.0166], ["O", "2i", 0.0985, 0.6322, 0.3181], ["O", "2i", 0.1752, 0.9622, 0.3634], ["O", "2i", 0.1897, 0.4991, 0.7294], ["O", "2i", 0.3187, 0.429, 0.9787], ["O", "2i", 0.3362, 0.2359, 0.2813], ["O", "2i", 0.3956, 0.5589, 0.1514], ["N", "2i", 0.4444, 0.6866, 0.4587], ["N", "2i", 0.464, 0.2229, 0.5173], ["N", "2i", 0.4772, 0.7251, 0.3091], ["H", "2i", 0.0844, 0.037, 0.3207], ["H", "2i", 0.1151, 0.8616, 0.4286], ["H", "2i", 0.1629, 0.8741, 0.0758], ["H", "2i", 0.2442, 0.4598, 0.8147], ["H", "2i", 0.2256, 0.972, 0.6034], ["H", "2i", 0.2756, 0.5645, 0.6383], ["H", "2i", 0.2968, 0.125, 0.3212], ["H", "2i", 0.3546, 0.0997, 1.0109], ["H", "2i", 0.3965, 0.2387, 0.3543], ["H", "2i", 0.4198, 0.6646, 0.2668]], "relaxed_in": "r²SCAN+rVV10", "starting_structure": "a measured one from the Crystallography Open Database"}, "ground_state": {"method": "r²SCAN+rVV10", "program": "our DFT code", "energy_above_hull_meV_per_atom": 152, "magnetic_order_without_4f_moments": "none"}, "notes_on_the_results": {"notes": ["What a shell has below the lowest energy that is counted, as in the 2s bands of N, O and F, is left out, so its count can be short. That limit may run through a band here, so the marks and centres of C 2p and N 2p may depend on it.", "The remaining notes are on the crystal's structure and ground state.", "Its volume ends 7% smaller than in the measured structure from which it began. The calculation leaves out thermal and zero-point expansion."]}, "run_times": {"this_property": ["Our DFT code, r²SCAN+rVV10 single point with density of states (64 atoms, 36 k-points, 392-point k-mesh for the density of states): 3.7 min on 16 vCPUs (AMD EPYC)."]}}